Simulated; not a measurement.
{"formula": "Sc2MgGe2", "space_group": "P4/mbm", "property": "relaxed structure and formation energy", "method": {"name": "r²SCAN", "program": "dft", "known_error": "On alloys and other crystals with few anions or none in our tests, it missed measured formation enthalpies by 0.05 eV per atom and volumes by 1.5% on average. Its competing phases and elements may have used any of our builds. Put on one zero, their energies agreed within 0.13 meV per atom in nine of ten, but about one magnetic run in fifty ended in another state."}, "notes": ["A learned potential took the relaxation's first steps, and DFT finished it. No distortion of lower symmetry was looked for, except any that an order of spins or orbitals brings, so the crystal may be unstable against one.", "The hull is built from a list of measured and predicted phases of these elements, in the same method. Most of those were relaxed by a learned potential and then loosely by DFT, which in a few left the potential's cell as it was.", "In our tests the cohesive energies of 22 transition metals missed by 0.4 eV per atom on average, and a compound carries its elements' errors in proportion.", "The states at the Fermi level are averaged over about 0.1 eV.", "The formation energy is relative to hcp Sc (ferromagnetic in r²SCAN, unlike the real metal; the moments lower that metal by about 40 meV per Sc atom), hcp Mg and diamond Ge.", "Our list of phases has no other structure of this formula, so none was compared."], "values": {"formation_energy_eV_per_atom": -0.77, "energy_above_hull_meV_per_atom": 0, "cohesive_energy_eV_per_atom": 4.27, "band_gap_eV": 0.0, "states_at_fermi_level_per_eV_per_atom": 0.28, "unenhanced_sommerfeld_coefficient_mJ_per_K2_per_mol_of_atoms": 0.67, "density_g_per_cm3": 4.47, "volume_Å3_per_atom": 19.29, "magnetic_order": "none", "dimensions_of_bonding": 3, "is_polar": false, "nearest_neighbours_Å": {"Ge–Ge": 2.47, "Mg–Ge": 2.75, "Sc–Ge": 2.78}, "neighbours": {"Sc": "6 Ge (2 at 2.78 and 4 at 2.92 Å), 4 Mg at 3.25 Å and 5 Sc (1 at 3.48 and 4 at 3.63 Å)", "Mg": "4 Ge at 2.75 Å and 8 Sc at 3.25 Å [distorted cuboctahedron]", "Ge": "1 Ge at 2.47 Å, 2 Mg at 2.75 Å and 6 Sc (2 at 2.78 and 4 at 2.92 Å)"}, "shortest_distances_of_other_pairs_Å": {"Mg–Mg": 3.97}, "lowest_mixture_of_other_formulas": [{"formula": "Sc4Ge3", "space_group": "I-43d", "share_of_atoms": 0.7, "formation_energy_eV_per_atom": -0.928, "structure_is_from": "OQMD"}, {"formula": "Mg2Ge", "space_group": "Fm-3m", "share_of_atoms": 0.3, "formation_energy_eV_per_atom": -0.351, "structure_is_from": "the Materials Project"}], "energy_above_that_mixture_meV_per_atom": -15}, "structure": {"cell": {"a": 6.968, "c": 3.973}, "sites": [["Sc", "4g", 0.1765, 0.6765, 0], ["Mg", "2b", 0, 0, 0.5], ["Ge", "4h", 0.3745, 0.8745, 0.5]], "relaxed_in": "r²SCAN", "before_relaxation": {"source": "a calculated one, made by putting other elements into a structure from the Materials Project or the Crystallography Open Database and relaxing it with the learned potential PET-OMat", "space_group": "P4/mbm", "cell": {"a": 7.017, "c": 3.967}, "sites": [["Sc", "4g", 0.176, 0.676, 0], ["Mg", "2b", 0, 0, 0.5], ["Ge", "4h", 0.3742, 0.8742, 0.5]]}}, "notes_on_the_results": {"notes": ["The relaxed crystal is itself among the listed phases, one built by analogy with a form of Lu₂MgGe₂.", "No lower state came from starting with parallel spins.", "Its electrons could fill whole bands, but these overlap the next by at least 0.81 eV."]}, "run_times": {"relaxation_and_ground_state": ["The learned potential PET-MAD, first guess at the structure, which DFT may not use (10 atoms): 8 s on 4 vCPUs (AMD EPYC).", "r²SCAN single point, 5 runs (10 atoms): from 8 s (160 k-points, light settings) to 23 s (448 k-points) on 4 vCPUs, summing to 61 s.", "r²SCAN relaxation (10 atoms, 192 k-points, 5 steps): 14 s on 4 vCPUs (Intel Xeon 6975P-C).", "r²SCAN single point with band energies (10 atoms, 224 k-points, bands at 138 k-points): 11 s on 4 vCPUs (AMD EPYC 9R45).", "Together these used 6.3 vCPU-minutes."]}}